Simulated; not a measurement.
{"formula": "HgCdTe2", "space_group": "Cm", "property": "infrared spectrum", "method": {"name": "r²SCAN+rVV10, from the harmonic vibrations at Γ and the Born charges, with the response to a field in r²SCAN", "program": "dft", "known_error": "In our tests of r²SCAN on 200 measured infrared and Raman lines of 41 crystals, half of the frequencies were within 1.6% and nine in ten within 7%, soft ones worst, but no intensity was compared with a measurement."}, "notes": ["By symmetry, the optical modes are 14A′ + 7A″, seen in both Raman and infrared spectra.", "Only a few kinds of bond are examined in naming a mode's motion, so it may also stretch others.", "The lines are at their harmonic, transverse frequencies. Stability away from Γ wasn't calculated. Intensities are areas, averaged over directions and for a mole of the formula as it's written. A relative one has the largest as 100. Brackets give the direction of the field that is absorbed. Only the main shares of the kinetic energy are given.", "The remaining notes are on the crystal's structure and ground state.", "The ground state's two gaps alone don't show whether spin–orbit coupling has inverted the bands.", "With spin–orbit coupling a gap in r²SCAN+rVV10 is usually too narrow, unless the bands are inverted, so it needn't be nearer the real one than the gap without."], "caution": "Some of these results are doubtful; see the notes after them.", "structure": {"cell": {"a": 15.299, "b": 4.614, "c": 7.979, "beta": 100.05}, "sites": [["Hg", "2a", 0, 0, 0], ["Hg", "2a", 0.25, 0, 0.7497], ["Cd", "2a", 0.5001, 0, 0.4996], ["Cd", "2a", 0.7501, 0, 0.2491], ["Te", "2a", 0.1878, 0, 0.0629], ["Te", "2a", 0.4376, 0, 0.812], ["Te", "2a", 0.6872, 0, 0.5613], ["Te", "2a", 0.9374, 0, 0.3134]], "relaxed_in": "r²SCAN+rVV10", "starting_structure": "a calculated one from the Alexandria database"}, "values": {"infrared_active_lines": 21, "strongest_line_cm-1": 123, "its_intensity_km_per_mol": 135, "total_intensity_km_per_mol": 564, "highest_polar_longitudinal_frequency_cm-1": 158, "lines": [{"frequency_cm-1": 17, "symmetry": "A″ (∥ b)", "relative_intensity": 0, "raman_active": true, "kinetic_energy": "Hg 72%, Te 27%"}, {"frequency_cm-1": 20, "symmetry": "A′ (⊥ b)", "relative_intensity": 0, "raman_active": true, "kinetic_energy": "Hg 50%, Te 33%, Cd 16%"}, {"frequency_cm-1": 24, "symmetry": "A″ (∥ b)", "relative_intensity": 2, "raman_active": true, "kinetic_energy": "Hg 36%, Te 33%, Cd 31%"}, {"frequency_cm-1": 28, "symmetry": "A″ (∥ b)", "relative_intensity": 0, "raman_active": true, "kinetic_energy": "Cd 54%, Te 44%"}, {"frequency_cm-1": 34, "symmetry": "A′ (⊥ b)", "relative_intensity": 2, "raman_active": true, "kinetic_energy": "Hg 47%, Te 27%, Cd 26%"}, {"frequency_cm-1": 35, "symmetry": "A′ (⊥ b)", "relative_intensity": 2, "raman_active": true, "kinetic_energy": "Hg 37%, Cd 33%, Te 29%"}, {"frequency_cm-1": 85, "symmetry": "A′ (⊥ b)", "relative_intensity": 7, "raman_active": true, "kinetic_energy": "Hg 64%, Te 20%, Cd 16%"}, {"frequency_cm-1": 90, "symmetry": "A′ (⊥ b)", "relative_intensity": 2, "raman_active": true, "kinetic_energy": "Hg 44%, Cd 29%, Te 27%"}, {"frequency_cm-1": 97, "symmetry": "A′ (⊥ b)", "relative_intensity": 5, "raman_active": true, "kinetic_energy": "Cd 45%, Te 32%, Hg 23%"}, {"frequency_cm-1": 116, "symmetry": "A″ (∥ b)", "relative_intensity": 100, "raman_active": true, "kinetic_energy": "Te 67%, Hg 28%", "motion": "stretches Hg–Te"}, {"frequency_cm-1": 119, "symmetry": "A′ (⊥ b)", "relative_intensity": 79, "raman_active": true, "kinetic_energy": "Te 73%, Hg 20%", "motion": "stretches Hg–Te"}, {"frequency_cm-1": 123, "symmetry": "A′ (⊥ b)", "relative_intensity": 100, "raman_active": true, "kinetic_energy": "Te 66%, Cd 19%, Hg 16%", "motion": "stretches Hg–Te"}, {"frequency_cm-1": 124, "symmetry": "A″ (∥ b)", "relative_intensity": 0, "raman_active": true, "kinetic_energy": "Te 74%, Hg 25%", "motion": "stretches Hg–Te"}, {"frequency_cm-1": 125, "symmetry": "A′ (⊥ b)", "relative_intensity": 2, "raman_active": true, "kinetic_energy": "Te 83%", "motion": "stretches Hg–Te"}, {"frequency_cm-1": 137, "symmetry": "A′ (⊥ b)", "relative_intensity": 17, "raman_active": true, "kinetic_energy": "Te 75%, Cd 18%", "motion": "stretches Cd–Te and Hg–Te"}, {"frequency_cm-1": 139, "symmetry": "A′ (⊥ b)", "relative_intensity": 35, "raman_active": true, "kinetic_energy": "Te 55%, Cd 43%", "motion": "stretches Cd–Te"}, {"frequency_cm-1": 142, "symmetry": "A′ (⊥ b)", "relative_intensity": 4, "raman_active": true, "kinetic_energy": "Te 64%, Cd 34%", "motion": "stretches Cd–Te"}, {"frequency_cm-1": 146, "symmetry": "A″ (∥ b)", "relative_intensity": 31, "raman_active": true, "kinetic_energy": "Te 55%, Cd 44%", "motion": "stretches Cd–Te"}, {"frequency_cm-1": 147, "symmetry": "A″ (∥ b)", "relative_intensity": 7, "raman_active": true, "kinetic_energy": "Te 56%, Cd 44%", "motion": "stretches Cd–Te"}, {"frequency_cm-1": 150, "symmetry": "A′ (⊥ b)", "relative_intensity": 4, "raman_active": true, "kinetic_energy": "Te 64%, Cd 35%", "motion": "stretches Cd–Te"}, {"frequency_cm-1": 151, "symmetry": "A′ (⊥ b)", "relative_intensity": 20, "raman_active": true, "kinetic_energy": "Te 64%, Cd 34%", "motion": "stretches Cd–Te"}]}, "ground_state": {"method": "r²SCAN+rVV10", "program": "dft", "energy_above_hull_meV_per_atom": 5, "magnetic_order": "none"}, "notes_on_the_results": {"notes": ["The second strongest line, at 116 cm⁻¹, is 100% as strong as the strongest, so a small error could make them change places.", "The Born charges, as means over directions and each element's atoms, are 2.85 for Hg, 2.31 for Cd and −2.58 for Te.", "The lowest vibration at Γ, at 17 cm⁻¹, is too near zero to tell whether the crystal would distort.", "Spin–orbit coupling more than halves the gap in r²SCAN+rVV10, so these values, which leave it out, may be far off.", "The remaining notes are on the crystal's structure and ground state.", "In r²SCAN+rVV10, a gap as narrow as this crystal's is often half the real one, or less."]}, "run_times": {"this_property": ["r²SCAN+rVV10 finite-difference Γ-point phonons with their ground state (8 atoms, 128 k-points): 3.8 min on 16 vCPUs (AMD EPYC).", "r²SCAN DFPT permittivity and Born charges with their ground state (8 atoms, 128 k-points, 507-point k-mesh for the density and further k-points of its own for the field's response): 1.9 min on 16 vCPUs (AMD EPYC).", "Together these used 91 vCPU-minutes."]}}